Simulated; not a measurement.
{"property": "binding of a point defect to a dislocation", "host": "ZnO", "host_structure": "wurtzite", "dislocation": "threading screw (c-type) dislocation", "burgers_vector": "[0001], 5.21 Å long", "line": "[0001]", "form": "a bonding from a further search", "defect": "interstitial Cu", "series": ["Interstitials at the threading screw (c-type) dislocation in ZnO, by defect", "Interstitial Cu at the dislocations of ZnO, by dislocation"], "definition": "The defect's energy in the perfect crystal less that at its best place found at the core, each over the same cell without it, so that a positive value means attraction. The defect is defined by the atoms added and removed, and may take any shape. The main value has the Fermi level at the middle of each method's own gap, and on each side the charge that HSE06 makes stable there, among those found. The cores' own bands keep their filling.", "cell": "A periodic cell of 672 atoms, 10.4 Å long along the line, has two straight dislocations of opposite sign. Each lies 19 Å from the nearest other, and the cell was strained to cancel its mean stress, except along the line. One dislocation takes the defect.", "method": "Plane-wave PAW DFT in our DFT code, at 0 K, with no vibrations or spin–orbit coupling. Every run has a cutoff of 330 eV (the middle of its fade, and below the program's default for many elements) and Gaussian smearing of 0.01 eV. r²SCAN relaxed the structures, at its own lattice. The values in HSE06 and a dielectric-dependent r²SCAN hybrid (23.0% exact exchange, which is 1/ε∞ in r²SCAN) are single points on those. Each supercell's energy follows our DFT code's search for lower electronic states, magnetic ones included. The reference is a perfect supercell of 672 atoms with the same length along the line. Forces are under 0.02 eV/Å, at the k-point (¼, ¼, ¼). Charged cells have Kumagai and Oba's correction, with r²SCAN's static permittivity (a mean of 9.1), and the two cells are aligned by the potential at the atoms farthest from the cores. A charge counts only where our own test finds its carriers bound to the defect, and not spread through the cell or along a core. A carrier that only a hybrid's own relaxation would trap is missed.", "search": "At the core the learned potential PET-MAD made 96 relaxations, from unlike hollows and other places and from random leaps. At each charge of the main search another learned potential relaxed 76 starts. In 72 more in all, the interstitial had changed places with a near atom. DFT relaxed 11 structures: the lowest of those, and at other charges its own lowest. The perfect crystal was searched likewise, with 18 in DFT, some from forms that were found in another supercell.", "known_errors": "This kind of calculation missed its small check against measurements. In Si, r²SCAN binds neutral O 44% and neutral B 90% more strongly than measured, and neutral Au 53% more weakly, though measurements average over sites. A weaker check of sites, mostly against images of nitride alloys, passed with 9 of 10: in eight cases in GaN, AlN and diamond (four from one experiment) r²SCAN puts the solute on the observed side of the core, as its size alone would, and in GaN it picks the dislocation that gathers more Al, but not the one that gathers more Mg. Binding energies in other hosts, and the charge levels, are unchecked. In 15 repeats, a cell with 1.8 times the atoms changed r²SCAN's binding by 0.025 eV (3%) on average, and by up to 0.08 eV (20%) for a charged dopant in GaAs. In 5, a longer line changed it by 0.016 eV (1%) on average. In 29 random cases, two searches from different seeds, one twice as wide and neither with exchanges of atoms, gave main values within 0.05 eV in 25. For a vacancy and an interstitial in SiC they differed by 0.6 and 0.7 eV (19 and 66%). In 6 cases the energy at some charge differed by over 0.1 eV, so the other charges and the levels are less sure. On 67 bindings in 14 semiconductors, r²SCAN in VASP differed by 0.024 eV (2%) on average, and at most by 0.18 eV (43%), for Cu in InP. That leaves out five in which VASP ended in another spin state, and those in which it gave no value. In 58 tests of r²SCAN, PBEsol and RPBE on small cells, these settings gave forces within 0.5% of those at 600 eV with the default cores.", "charge": {"at_the_core": 1, "in_the_perfect_crystal": 1}, "binding_energy_eV": {"r²SCAN": 2.66, "HSE06": 2.66, "dielectric-dependent r²SCAN hybrid": 2.69}, "agreement": "All find attraction. They span 0.03 eV, or 1% of their mean size.", "by_charge": {"+3": {"r²SCAN at the core": "not calculated", "r²SCAN in the perfect crystal": "leaves holes in a band"}, "+2": {"r²SCAN at the core": "4 O at 1.92–2.00 Å, 1.0 μB", "r²SCAN in the perfect crystal": "6 O + 3 Zn at 1.99–2.43 Å, 0.9 μB, and metastable, as freeing carriers to a band gains 0.33 eV"}, "+1": {"r²SCAN at the core": "3 O at 1.86–2.15 Å, 0.0 μB", "r²SCAN in the perfect crystal": "2 O at 1.80–1.84 Å, 0.0 μB", "binding_eV": {"r²SCAN": 2.66, "HSE06": 2.66}}, "0": {"r²SCAN at the core": "leaves electrons in a band", "r²SCAN in the perfect crystal": "leaves electrons in a band"}, "−1": {"r²SCAN at the core": "not calculated", "r²SCAN in the perfect crystal": "leaves electrons in a band"}}, "charge_levels": {"about": "Transitions between the charges that count, in eV above the perfect crystal's valence edge, so with no shallow, hydrogen-like ones. HSE06 has only the charges that r²SCAN makes stable, or nearly so, in or near its gap, at the core or in the crystal. The core's are given only within the window in which the clean core stays neutral, as judged by the clean array's bands and by opening or forming a bond to trap two carriers, with like trials of one. Here it's narrowed by a deeper trap, which separate runs found by relaxing a guest's charged form without the guest.", "r²SCAN": {"crystal's_gap": 1.26, "in_the_perfect_crystal": "none found", "window": [0.1, 1.17], "at_the_core": {"+2/+1": 0.23}, "binding_eV_with_the_Fermi_level_at_the_window's_ends": [2.79, 2.66]}, "HSE06": {"crystal's_gap": 2.54, "in_the_perfect_crystal": {"+2/+1": 0.43}, "window": [0.81, 2.42], "at_the_core": {"+2/+1": 1.18}, "binding_eV_with_the_Fermi_level_at_the_window's_ends": [3.03, 2.66]}}, "by_place": {"about": "r²SCAN's binding at each unlike place that it relaxed, with the charge +1 there and in the perfect crystal.", "columns": ["x from the core's middle (Å)", "y", "the clean site's volume (% over the crystal's)", "nearest atoms", "binding (eV)"], "rows": [[0.4, 0.4, 4.9, "3 O at 1.86–2.15 Å", 2.66], [0.6, 0.7, 4.9, "3 O at 1.88–1.97 Å", 2.39], [-2.2, 2.2, 1.6, "3 O at 1.85–2.23 Å", 2.28], [0.0, -1.6, -0.4, "3 O at 1.87–2.19 Å", 2.18], [0.0, 1.6, 6.1, "2 O at 1.81–1.84 Å", 2.11]]}, "structures_in_r²SCAN": {"about": "Of the main states. Atoms are given in Å from the guest, with z along the line, and at the core y normal to {1-100}. The crystal's nearest neighbours are 1.97 Å apart. An interstitial's clean site is the six nearest atoms of the clean cell. A Löwdin charge depends on its basis, and suits only a comparison of the two places.", "clean_core": {"period_ang": 10.42, "in_10.42_ang_of_line": {"rings_of_3_4_5_or_7_atoms": {"4": 4}, "atoms_without_their_four_usual_neighbours": {"O bonded to 3 Zn": 2, "Zn bonded to 3 O": 2}}, "shortest_and_longest_bonds_ang": {"Zn–O": [1.87, 2.15]}, "least_and_greatest_bond_angle_deg": [79, 162]}, "at_the_core": {"ang_from_the_core's_middle": 0.6, "clean_site's_Voronoi_volume_percent_over_the_crystal's": 4.9, "electron's_potential_energy_at_the_clean_site_over_the_far_atoms'_eV": -0.14, "nearest_atoms": "3 O at 1.86–2.15 Å", "host_atoms_that_moved_over_0.3_bonds": 3, "Lowdin_charge_e": 0.71, "moment_added_to_the_cell_muB": 0.0, "charge_correction_eV": 0.04, "atoms": ["Cu 0.00 0.00 0.00", "O -0.35 -1.71 -0.67", "O 1.00 1.48 0.54", "O 0.06 0.37 -2.12", "Zn -2.06 1.58 0.31", "Zn -0.45 -1.91 1.74", "Zn 1.50 1.54 -1.52", "Zn 1.43 -2.48 -0.11", "Zn 2.72 0.52 0.87", "Zn -0.42 -1.42 -2.73", "O 2.86 -1.18 -0.24", "Zn -0.95 0.24 3.15", "O 1.42 -2.35 1.86", "Zn -2.22 -2.32 -0.88", "O -2.13 1.40 2.26", "O -2.15 -2.45 1.10"]}, "in_the_perfect_crystal": {"nearest_atoms": "2 O at 1.80–1.84 Å", "host_atoms_that_moved_over_0.3_bonds": 1, "Lowdin_charge_e": 0.62, "moment_added_to_the_cell_muB": 0.0, "charge_correction_eV": 0.05, "atoms": ["Cu 0.00 0.00 0.00", "O 0.72 -0.42 1.59", "O -0.85 0.48 -1.56", "Zn 1.09 -0.63 -1.89", "Zn -1.04 0.60 2.07", "Zn -0.86 2.41 -0.85", "Zn -2.52 -0.47 -0.85", "O -0.88 2.35 1.16", "O -2.48 -0.42 1.16", "Zn 2.44 0.51 1.81", "Zn 0.78 -2.37 1.81", "O 2.56 0.54 -1.68", "O 0.81 -2.49 -1.68", "Zn 2.41 2.34 -0.88", "Zn -0.83 -3.26 -0.88", "O 2.39 2.34 1.10", "O -0.83 -3.25 1.10"]}}, "run_times": ["r²SCAN relaxation of the host alone in the dipole's cell, with a search for lower electronic states, in our DFT code (672 atoms): 1,068 s on 32 vCPUs (AMD EPYC).", "a search of a defect's sites and shapes, with the learned potential PET-MAD, 2 runs (672 atoms): 569 to 664 s each on 16 vCPUs (AMD EPYC).", "r²SCAN relaxation of the defect in the dipole's cell, with a search for lower electronic states, in our DFT code, 11 runs (673 atoms): 54 to 126 s each on one H100.", "relaxations with a learned potential, and not DFT, 14 runs (673 atoms): 12 to 47 s each on one shared H100.", "r²SCAN relaxation of the host after the guest has left, in the dipole's cell, with a search for lower electronic states, in our DFT code, 4 runs (672 atoms): 42 to 53 s each on one H100.", "HSE06 single point of the defect in the dipole's cell, with a search for lower electronic states, in our DFT code, 2 runs (673 atoms): 107 to 111 s each on one H100.", "HSE06 single point of the host alone in the dipole's cell, with a search for lower electronic states, in our DFT code (672 atoms): 81 s on one H200.", "r²SCAN relaxation of carriers that the clean core traps, in the dipole's cell, with a search for lower electronic states, in our DFT code, 2 runs (672 atoms): 901 to 4,729 s each on 32 vCPUs (AMD EPYC).", "r²SCAN relaxation of carriers that the clean core traps, in the dipole's cell, with a search for lower electronic states, in our DFT code, 7 runs (672 atoms): 38 to 135 s each on one H100.", "HSE06 single point of carriers that the clean core traps, in the dipole's cell, with a search for lower electronic states, in our DFT code (672 atoms): 85 s on one H100.", "dielectric-dependent r²SCAN hybrid single point of the defect in the dipole's cell, with a search for lower electronic states, in our DFT code (673 atoms): 154 s on one H100.", "dielectric-dependent r²SCAN hybrid single point of the host alone in the dipole's cell, with a search for lower electronic states, in our DFT code (672 atoms): 113 s on one H100.", "r²SCAN relaxation of the host alone in the perfect supercell, with a search for lower electronic states, in our DFT code (672 atoms): 620 s on 32 vCPUs (AMD EPYC).", "r²SCAN relaxation of the defect in the perfect supercell, with a search for lower electronic states, in our DFT code, 18 runs (673 atoms): 49 to 281 s each on one H100.", "HSE06 single point of the defect in the perfect supercell, with a search for lower electronic states, in our DFT code, 2 runs (673 atoms): 98 to 168 s each on one H100.", "HSE06 single point of the host alone in the perfect supercell, with a search for lower electronic states, in our DFT code (672 atoms): 86 s on one H200.", "dielectric-dependent r²SCAN hybrid single point of the defect in the perfect supercell, with a search for lower electronic states, in our DFT code (673 atoms): 139 s on one H100.", "dielectric-dependent r²SCAN hybrid single point of the host alone in the perfect supercell, with a search for lower electronic states, in our DFT code (672 atoms): 106 s on one H200."]}